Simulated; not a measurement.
{"formula": "LaCuS2", "space_group": "P2_1/c", "property": "surface energy and band edges", "of": {"face": "(0 1 1)", "termination": "Cu, with S at 0.24 Å beneath it as cut"}, "method": {"name": "r²SCAN on a slab, with HSE06 for the band edges that are marked so", "program": "dft", "known_error": "In our tests on ten faces, ionisation energies were on average 0.4 eV off in HSE06 and 0.8 in r²SCAN, and up to 1.1 and 1.7 too low (MgO), and seven faces' affinities 0.3 and 0.4 eV off on average, and up to 0.9 and 1.2; the surface energy is untested."}, "notes": ["The slab is bare and stoichiometric. A learned potential (PET-OMat) chose its cut and starting positions, from which r²SCAN relaxed it, with its middle held. A reconstruction may have been missed.", "The remaining notes are on the crystal's structure and ground state.", "A real form can lie above another if it is made at high pressure or temperature. DFT can also misrank two forms, as r²SCAN puts rutile above anatase, and hcp Co above bcc.", "r²SCAN puts Cu's and Ag's filled d levels too high, so such a compound's gap is typically 0.6 to 1.1 eV too narrow, and can close."], "caution": "Some of these results are doubtful; see the notes after them.", "values": {"surface_energy_J_per_m2": 0.56, "ionisation_energy_eV": 4.83, "electron_affinity_eV": 3.29, "ionisation_energy_hse06_eV": 5.31, "electron_affinity_hse06_eV": 3.12, "gap_at_face_eV": 1.53, "tensile_surface_stress_averaged_over_directions_N_per_m": 0.7, "outer_atoms_move_out_from_slab_middle_A": {"Cu": -0.63}}, "structure": {"cell": {"a": 6.618, "b": 7.311, "c": 6.929, "beta": 98.05}, "sites": [["La", "4e", 0.1898, 0.0534, 0.301], ["Cu", "4e", 0.4258, 0.6608, 0.4496], ["S", "4e", 0.092, 0.7261, 0.4984], ["S", "4e", 0.4156, 0.1173, 0.725]], "relaxed_in": "r²SCAN", "starting_structure": "a measured one from the Crystallography Open Database", "slab": {"atoms": 64, "thickness_A": 20.0, "surface_cell": {"a": 6.62, "b": 10.07, "gamma": 95.5}}}, "ground_state": {"method": "r²SCAN", "program": "dft", "energy_above_hull_meV_per_atom": 12, "magnetic_order": "none"}, "notes_on_the_results": {"notes": ["Relaxing forms new Cu–S bonds of 2.44 Å in place of severed ones.", "It moves Cu atoms by up to 1.3 Å, so the values are of a face that has rearranged, and may no longer end as it was cut.", "The cut breaks 9.0 La–S (2.88 to 2.93 Å) and 6.0 Cu–S (2.37 to 2.56 Å) bonds per nm², besides 6.0 La–Cu (3.37 to 3.45 Å) and 3.0 Cu–Cu (2.61 Å) contacts, for the two new faces together.", "The remaining notes are on the crystal's structure and ground state.", "The crystal lies 12 meV per atom above another structure of this formula, one from our own calculations in space group Pnma."]}, "run_times": {"this_property": ["The learned potential PET-OMat, first guess at the structure, which DFT may not use (16 atoms): 11 s on 4 vCPUs (AMD EPYC).", "The learned potential PET-OMat, screening and relaxations of candidate slabs, 3 runs (at most 128 atoms): from 74 s (1 face) to 6.2 min (14 faces) on 16 vCPUs, summing to 9.3 min.", "r²SCAN relaxation in a fixed cell, 6 runs (cell with vacuum): from 29 s (48 atoms, 9 k-points, 5 steps) to 74 s (80 atoms, 4 k-points, 6 steps) on 16 vCPUs (AMD EPYC), summing to 4.4 min.", "r²SCAN single point, 8 runs (cell with vacuum): from 20 s (48 atoms, 4 k-points) to 44 s (80 atoms, 9 k-points) on 16 vCPUs (AMD EPYC), summing to 3.9 min.", "r²SCAN single point, 4 runs: from 15 s (16 atoms, 54 k-points) to 30 s (32 atoms, 4 k-points, cell with vacuum) on 4 vCPUs (AMD EPYC), summing to 87 s.", "r²SCAN single point with band energies, 3 runs (cell with vacuum): from 61 s (48 atoms, 12 k-points, bands at 20 k-points) to 2.1 min (80 atoms, 9 k-points, bands at 17 k-points) on 16 vCPUs (AMD EPYC), summing to 4.6 min.", "r²SCAN single point with band energies, 2 runs (16 atoms, bands at 1 k-point): 12 s (24 k-points) and 14 s (36 k-points) on 4 vCPUs (AMD EPYC).", "HSE06 single point (16 atoms, 36 k-points): 26 s on 16 vCPUs (AMD EPYC).", "HSE06 single point, 3 runs (4 k-points, cell with vacuum): from 18 min (32 atoms) to 2.7 h (48 atoms) on 16 vCPUs (AMD EPYC), summing to 5.3 h.", "Together these used 90 vCPU-hours.", "These runs were for 3 cuts of its faces together."]}}